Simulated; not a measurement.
{"material": "amorphous Bi₅₅Te₄₅ oxide", "nominal_atomic_percent": {"Bi": 20.18, "O": 63.3, "Te": 16.51}, "how_its_cells_were_made": "The learned potential PET-MAD-S 1.6 cooled 6 melts of about 99 atoms (starting temperature 3700 to 4300 K) at 82 to 96 K/ps, with its pressure corrected to DFT's, to 45% of their starting temperature, and then to 300 K in a few ps. VASP, in r²SCAN+rVV10 without spin, then relaxed each glass's atoms and volume at 0 K. Springs kept the hot anions from pairing. So fast a quench leaves more disorder than a real glass has, and the composition may really crystallise or unmix.", "cell": "Number 5 of 6. One cell's values scatter about the glass's.", "atoms_in_the_cell": {"Bi": 20, "O": 64, "Te": 17}, "structure": {"method": "A learned potential's quench, last relaxed in r²SCAN+rVV10 by our DFT code.", "cubic_cell_side_angstrom": 11.965, "positions_angstrom": {"Bi": [[1.53, 9.28, 2.92], [4.63, 11.73, 1.75], [1.06, 1.5, 9.38], [11.26, 10.75, 11.72], [1.85, 3.37, 5.4], [6.59, 5.7, 10.61], [3.09, 10.45, 10.87], [11.57, 4.64, 8.53], [4.93, 8.68, 8.2], [0.63, 10.25, 7.53], [7.31, 1.2, 10.98], [1.19, 5.66, 2.01], [4.56, 7.95, 1.63], [7.72, 10.69, 2.44], [2.97, 0.16, 4.97], [10.7, 3.09, 0.15], [8.66, 7.11, 8.43], [7.59, 2.32, 2.27], [1.66, 7.36, 10.78], [11.07, 1.61, 6.35]], "O": [[6.76, 1.99, 4.77], [5.49, 2.95, 1.62], [11.48, 3.28, 10.06], [2.38, 11.54, 9.25], [10.16, 10.14, 3.51], [10.99, 10.63, 6.15], [9.17, 11.31, 10.57], [9.87, 5.08, 0.21], [4.01, 2.61, 4.75], [1.75, 5.23, 9.0], [1.87, 3.5, 3.17], [0.05, 8.22, 4.54], [0.34, 7.97, 7.33], [9.84, 3.4, 7.34], [3.77, 6.71, 7.63], [5.44, 8.0, 5.31], [9.9, 3.23, 2.6], [3.35, 9.92, 1.86], [3.29, 8.77, 9.58], [4.14, 5.51, 5.02], [0.23, 6.84, 0.51], [11.12, 6.73, 10.1], [6.98, 0.5, 1.33], [8.36, 10.38, 5.92], [8.38, 9.3, 8.76], [8.17, 4.79, 9.02], [1.2, 9.48, 11.24], [2.73, 1.12, 7.17], [5.42, 1.59, 6.99], [1.78, 10.4, 4.65], [3.17, 7.51, 3.43], [8.33, 2.56, 0.22], [6.03, 2.97, 10.42], [0.5, 3.0, 7.42], [11.22, 5.75, 3.07], [6.18, 4.22, 3.92], [5.81, 11.0, 3.38], [4.34, 10.82, 7.21], [2.73, 0.81, 2.81], [5.61, 5.79, 1.67], [1.16, 1.36, 5.09], [1.58, 6.05, 5.5], [0.07, 1.64, 2.03], [4.39, 5.32, 9.93], [8.55, 1.12, 6.63], [5.77, 7.69, 11.46], [9.88, 0.06, 1.53], [0.79, 3.94, 0.83], [3.41, 2.82, 9.38], [6.58, 7.09, 8.91], [5.94, 10.06, 0.64], [2.92, 7.16, 0.59], [8.34, 0.26, 3.91], [11.08, 9.96, 9.1], [8.5, 6.98, 10.67], [4.25, 1.06, 11.39], [11.49, 3.67, 4.95], [8.62, 1.97, 9.39], [5.73, 10.06, 9.85], [11.72, 0.4, 8.05], [7.93, 6.82, 6.19], [7.96, 8.56, 3.93], [0.17, 0.53, 11.18], [0.32, 10.95, 1.94]], "Te": [[11.08, 0.06, 2.94], [4.2, 0.49, 8.15], [7.33, 0.17, 5.56], [3.48, 4.94, 8.33], [11.91, 6.92, 5.84], [6.99, 7.1, 4.62], [1.83, 2.22, 1.78], [4.25, 2.9, 11.08], [10.23, 6.87, 11.74], [9.81, 9.4, 5.21], [8.11, 3.13, 8.03], [6.82, 9.24, 11.14], [5.54, 3.14, 5.67], [9.43, 10.88, 8.74], [10.15, 4.48, 3.93], [4.8, 4.42, 2.63], [3.49, 7.2, 5.33]]}}, "density": {"method": "The volume that VASP's r²SCAN+rVV10 gave after the learned potential's quench.", "known_error": "It was 4% from the measured density (root mean square) in 45 oxide glasses and dense films.", "g_per_cm3": 7.15}, "thermal_conductivity": {"method": "Calculated by the harmonic theory of Allen and Feldman, in r²SCAN+rVV10 without spin, by our plane-wave PAW DFT code. That relaxed the cell's atoms again at its volume, to 0.003 eV/Å, and found its force constants by perturbation theory, at 500 eV and Γ. They were interpolated to 4×4×4 wavevectors, with the long-ranged forces of the Born charges. A mode's diffusivity sums its couplings to the others by the heat flux, and we gave that sum's delta function a Gaussian's standard deviation of 0.76 meV, which is four spacings of the lower half of the modes. The modes have Bose–Einstein statistics, and the structure is frozen at every temperature. Anharmonicity, the long free paths of sound waves, any electrons' heat and a film's interfaces are left out.", "known_error": "It usually reads low, and it failed its check on films. For about 55 bulk oxide glasses at room temperature, it gave a median 0.8 of the measured value, and 0.65 to 1.1 for eight in ten. About a quarter of those were measured as diffusivities, which we multiplied by our own heat capacities. For 19 oxide and nitride films the median was 0.8 too, but that range was 0.5 to 1.6, and it predicted the changes between one laboratory's films no better than assuming none. In–Zn and In–Ga–Zn oxides read 0.45 to 0.75, and no oxide of Hf or Zr could be checked. Other temperatures are nearly unchecked, and the cold values can be much lower still, as Si₃N₄'s was at 100 K.", "at_300_k_w_per_m_k": 0.474, "along_x_y_and_z_at_300_k_w_per_m_k": [0.478, 0.484, 0.46], "by_temperature_w_per_m_k": {"100 K": 0.281, "150 K": 0.357, "200 K": 0.41, "250 K": 0.447, "300 K": 0.474, "400 K": 0.507, "500 K": 0.525, "600 K": 0.536}}, "dielectric_response": {"method": "Perturbation theory in r²SCAN+rVV10 by our DFT code, on a shifted 2×2×2 mesh, with the ions' part from the harmonic modes at Γ. One soft mode can dominate that part in a cell.", "known_error": "These weren't themselves checked against measurements. In 356 oxide cells both constants were a median 2% above those of a method in VASP, whose static constant erred by about 25% against measured oxides. That one was 1.6 to 1.8 times too high for five of nine films with much La or Zr, and only 0.4 to 0.6 of the four highest measured constants, those of Nb₂O₅, SrTa₂O₆, LaLuO₃ and a bismuth borate.", "electronic_dielectric_constant": 4.91, "static_dielectric_constant": 27.2, "mean_born_charges_e": {"Bi": 4.3, "O": -2.38, "Te": 3.89}}, "run_times": ["r²SCAN+rVV10 relaxation, perturbation theory with a field and Allen–Feldman sums in our DFT code (101 atoms): 821 s on 16 vCPUs (AMD EPYC)."]}